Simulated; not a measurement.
{"formula": "CuC5O2N2H3Br", "space_group": "Pmc2_1", "property": "Bader charges", "method": {"name": "r²SCAN+rVV10, with Bader's analysis of the density", "program": "our DFT code", "known_error": "In our tests on over 100 crystals, our DFT code's and VASP's mean charges of an element differed by 0.01 e in the median, and by about 0.3 e at most, in perchlorates, where our DFT code's match a calculation with all the electrons."}, "notes": ["Sites are numbered by element in the order of the structure's list, and are given only where an element's atoms differ by 0.05 e or more.", "A Bader charge is not an oxidation state: in a salt it's usually smaller, and in an alloy it also counts how the atoms share the space.", "Our own script averages the atoms' charges, and gives any maximum of the density on a bond between two like atoms of a non-metal or metalloid to those atoms.", "Electrons between the atoms, as in an electride, count as an atom's unless the density has a maximum there.", "The remaining notes are on the crystal's structure and ground state.", "r²SCAN binds monovalent Cu in oxides too weakly against divalent Cu and the metal, by about 0.1 eV for each Cu atom in our test against measurement. So it makes Cu₂O unstable against CuO and Cu, though the real one is stable. r²SCAN binds monovalent Cu in halides too weakly against divalent Cu and the metal, by 0.3 to 0.5 eV for each Cu atom in our tests against measurement. So it makes the real CuCl, CuBr and CuI unstable, and halides with less Cu too stable.", "Without a U, r²SCAN+rVV10 can turn an insulating salt or complex with moments into a metal.", "r²SCAN+rVV10 can give a metal moments that are too large, or that the real one lacks, and can choose the wrong order."], "caution": "The crystal's structure or ground state is in some doubt; see the notes after the results.", "values": {"mean_charges_e": {"Cu": 1.09, "C": 0.84, "O": -1.2, "N": -1.31, "H": 0.11, "Br": -0.57}, "charges_of_unlike_sites_e": {"C1": 1.17, "C2": 1.77, "C3": 0.07, "C4": 0.59}, "mean_basin_volumes_Å3": {"Cu": 10.6, "C": 8.2, "O": 16.7, "N": 13.0, "H": 5.4, "Br": 36.1}}, "structure": {"cell": {"a": 5.634, "b": 6.397, "c": 9.296}, "sites": [["Cu", "2a", 0, -0.0101, 0], ["C", "2b", 0.5, 0.0899, 0.0311], ["C", "2b", 0.5, 0.1224, 0.4627], ["C", "2b", 0.5, 0.4601, 0.1633], ["C", "4c", 0.2929, 0.3609, 0.1268], ["O", "4c", 0.2994, 0.2021, 0.4387], ["N", "4c", 0.2908, 0.1759, 0.0606], ["H", "2b", 0.5, 0.3911, 0.7184], ["H", "4c", 0.129, 0.4354, 0.1535], ["Br", "2a", 0, 0.1735, 0.7534]], "relaxed_in": "r²SCAN+rVV10", "starting_structure": "a measured one from the Crystallography Open Database"}, "ground_state": {"method": "r²SCAN+rVV10", "program": "our DFT code", "energy_above_hull_meV_per_atom": 249, "magnetic_order": "ferromagnetic", "kind_of_order_is_decided_in_this_method": false}, "notes_on_the_results": {"notes": ["The basins leave out 2% of the cell, where the density is under 0.001 electrons per bohr³.", "The remaining notes are on the crystal's structure and ground state.", "Its cell's a ends 6% longer than in the measured structure from which it began, which is beyond the usual error.", "The magnetic order is undecided, since the lowest states are too close to rank with confidence.", "The ground state's Fermi level lies about 0.5 eV below a gap of about 1.0 eV, with 2 holes between them for every 28 atoms."]}, "run_times": {"this_property": ["Our DFT code, r²SCAN+rVV10 single point with Bader charges (28 atoms, 288 k-points, spin-polarised): 1.7 min on 16 vCPUs (AMD EPYC)."]}}